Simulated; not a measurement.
{"formula": "Mn3AlO6", "space_group": "P-1", "property": "Bader charges", "method": {"name": "r²SCAN+U (U = 1.7 eV on Mn), with Bader's analysis of the density", "program": "our DFT code", "known_error": "In our tests on over 100 crystals, our DFT code's and VASP's mean charges of an element differed by 0.01 e in the median, and by about 0.3 e at most, in perchlorates, where our DFT code's match a calculation with all the electrons."}, "notes": ["Sites are numbered by element in the order of the structure's list, and are given only where an element's atoms differ by 0.05 e or more.", "A Bader charge is not an oxidation state: in a salt it's usually smaller, and in an alloy it also counts how the atoms share the space.", "Our own script averages the atoms' charges, and gives any maximum of the density on a bond between two like atoms of a non-metal or metalloid to those atoms.", "Electrons between the atoms, as in an electride, count as an atom's unless the density has a maximum there.", "The remaining notes are on the crystal's structure and ground state.", "r²SCAN+U can choose the wrong magnetic order, or give one to a crystal that really has none."], "caution": "The crystal's structure or ground state is in some doubt; see the notes after the results.", "structure": {"cell": {"a": 5.812, "b": 5.941, "c": 14.533, "alpha": 86.54, "beta": 89.28, "gamma": 60.91}, "sites": [["Mn", "1a", 0, 0, 0], ["Mn", "1c", 0, 0.5, 0], ["Mn", "1d", 0.5, 0, 0], ["Mn", "1h", 0.5, 0.5, 0.5], ["Mn", "2i", 0.1467, 0.1967, 0.1749], ["Mn", "2i", 0.1724, 0.6481, 0.6643], ["Mn", "2i", 0.3164, 0.3482, 0.3369], ["Mn", "2i", 0.3172, 0.8564, 0.3326], ["Al", "2i", 0.177, 0.161, 0.5549], ["Al", "2i", 0.4918, 0.5015, 0.1306], ["O", "2i", 0.0036, 0.0541, 0.2638], ["O", "2i", 0.0089, 0.4897, 0.2704], ["O", "2i", 0.1602, 0.1831, 0.9446], ["O", "2i", 0.1614, 0.6799, 0.4096], ["O", "2i", 0.1697, 0.6621, 0.9054], ["O", "2i", 0.1753, 0.1833, 0.4319], ["O", "2i", 0.3192, 0.3404, 0.0914], ["O", "2i", 0.3343, 0.8261, 0.0763], ["O", "2i", 0.3438, 0.82, 0.5924], ["O", "2i", 0.3464, 0.3239, 0.5945], ["O", "2i", 0.4362, 0.0516, 0.2613], ["O", "2i", 0.4714, 0.5161, 0.2526]], "relaxed_in": "r²SCAN+U (U = 1.7 eV on Mn)", "starting_structure": "a calculated one from the Materials Project"}, "values": {"mean_charges_e": {"Mn": 1.81, "Al": 2.56, "O": -1.33}, "charges_of_unlike_sites_e": {"Mn1": 1.83, "Mn2": 1.84, "Mn3": 1.84, "Mn4": 1.53, "Mn5": 1.8, "Mn6": 1.81, "Mn7": 1.9, "Mn8": 1.81, "O1": -1.1, "O2": -1.06, "O3": -1.12, "O4": -1.45, "O5": -1.46, "O6": -1.47, "O7": -1.45, "O8": -1.43, "O9": -1.44, "O10": -1.46, "O11": -1.08, "O12": -1.44}, "mean_basin_volumes_Å3": {"Mn": 7.9, "Al": 3.8, "O": 13.7}}, "ground_state": {"method": "r²SCAN+U", "program": "our DFT code", "energy_above_hull_meV_per_atom": 89, "magnetic_order": "ferrimagnetic", "kind_of_order_is_decided_in_this_method": false}, "notes_on_the_results": {"notes": ["The remaining notes are on the crystal's structure and ground state.", "The ground state's Fermi level lies about 0.3 eV below a gap of about 0.4 eV, with 1 hole between them for every 40 atoms.", "The crystal comes out as a metal with its U, which suits insulators: a U favours moments, and an order of charges or orbitals that would open a gap can be missed.", "Another order lies too close to the ground state for the kind of order to be decided.", "r²SCAN+U can leave a compound of trivalent Mn without a gap, and in another magnetic order, where the real one is an insulating antiferromagnet.", "The search for its ground state included starts in which octahedra of Mn had been given a Jahn–Teller distortion, and the lowest state came from those. Other distortions weren't searched for, so the crystal may be unstable against one.", "Its competing phases had fewer starts in their searches, so one with Mn may have a lower state too, which would raise the energy above the hull."]}, "run_times": {"this_property": ["Our DFT code, r²SCAN+U single point with Bader charges (40 atoms, 225 k-points, spin-polarised): 15 min on 16 vCPUs (Intel Xeon)."]}}